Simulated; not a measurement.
{"material": "amorphous SiO₂/largely crystalline HfO₂ with an oxide layer of 75% U and 25% Te", "family": "dipole layers between amorphous silica and largely crystalline hafnia", "design": {"dopant": "Te", "codopant": "U", "share": 75}, "added_cations_1e14_per_cm2": {"Te": 1.81, "U": 5.44}, "method": "Learned potentials made this structure. NEP89 quenched the two films, and PET-MAD relaxed them, and then, with every mass set to 25 u, melted the middle of the stack at 5000 K, held it at 3200 K for 4.5 ps, cooled it to 1400 K in 9 ps and then to 100 K, and relaxed it. r²SCAN at 500 eV (PAW, Γ point, dipole correction) then relaxed it for up to 12 steps, towards 0.12 eV/Å. Atoms tagged 0 stayed where the potentials put them, and those tagged 2 moved as one body. The undoped stacks' and crystalline oxides' values were calculated beforehand in the DFT code, with the same PAW files. A threshold shift is the vacuum step of a blank, which is the same stack with a layer of HfO₂, less this stack's.", "check_against_measurements": "This method missed its check: for six elements, differences between mean shifts were 0.32 V off, where 0.25 was allowed and predicting no change gives 0.44. That supports a large change's direction, and not its size. The other quantities are unchecked. No measured shift was compared for Te. No measured shift was compared for U.", "limits": "There is no silicon channel, gate metal or fixed charge, and the layer was put at the interface by hand. The potentials have no explicit long-range electrostatics. PET-MAD's energies favour large dipoles more than r²SCAN's do, so it probably exaggerates differences between layers. The slab's free faces can set its gap. The melt's height is fixed by an assumed volume for each oxide, which the added thickness mostly repeats.", "note": "This is one small glass. Its step scatters from glass to glass by 0.6 to 1.2 V, depending on the layer, so only the mean of many is a prediction. A state's shares are as the DFT code divides it among the atoms, and another division would give other shares.", "zero_of_the_shifts": "The blank only adds HfO₂ to HfO₂, which should shift nothing, yet its vacuum step lies 0.26 ± 0.05 V from that of the stack with no layer, for an unknown cause. So the zero of these shifts is unsure by about that much, and those from the blank were mostly more negative than the measured ones.", "threshold_shift_of_all_cells_V": {"mean": -0.305, "standard_error": 0.071, "cells": 121, "mean_from_the_stack_with_no_layer": -0.029}, "r2SCAN": {"vacuum_step_hafnia_less_silica_eV": -1.222, "slab_gap_eV": 1.468, "highest_filled_state_shares": {"Si": 0.0, "O": 0.86, "Hf": 0.03, "U": 0.1, "Te": 0.01}, "lowest_empty_state_shares": {"Si": 0.0, "O": 0.08, "Hf": 0.0, "U": 0.91, "Te": 0.0}, "threshold_shift_V": -0.15, "largest_force_left_eV_per_angstrom": 0.091, "dopants": {"Te": {"effective_coordination_number": 2.98, "oxygen_bond_angstrom": 1.894, "share_of_its_oxygens_on_Si": 0.33, "share_of_its_oxygens_on_Hf": 0.33}, "U": {"effective_coordination_number": 3.72, "oxygen_bond_angstrom": 1.969, "share_of_its_oxygens_on_Si": 0.24, "share_of_its_oxygens_on_Hf": 0.32}}, "Si_O_Si_bridges": 43, "oxygens_on_one_Si": 10, "O_O_bonds": 0}, "structure_from_the_learned_potentials": {"cell_angstrom": [10.5, 10.5, 30.0], "elements": "Si Si Si O Si O Si O O O O Si Si Si Si O O Si O Si Si O O Si O Si O O Si O O Si O Si O Si Si O Si Si Si O O O O O O O O Si O O O O Si O O O O O O O O O O O O O O O O O O Hf Hf O O O O O O O O O Hf O O O O O O O O Hf O O O Hf O Hf O O Hf O Hf Hf Hf O O O Hf O O Hf Hf O O Hf O O Hf Hf O O O Hf Hf O O Hf Hf O Hf O O O O Hf Hf O O Hf O O O U O Te O U O O O O O O Te O U O O O O U O O O U O U O O O O", "tags": "101111000111011101011101101001101000010001110000010101001001000001010111211112112111222122212111221211221122222222112222112121111211212112121221111111111111111111111111111111", "positions_angstrom": [[2.96, 7.127, 10.986], [4.583, 10.281, 5.986], [5.635, 6.115, 10.921], [0.801, 0.33, 11.043], [10.177, 5.642, 16.088], [8.388, 3.82, 9.953], [7.96, 3.932, 8.372], [3.571, 0.845, 5.228], [2.392, 4.998, 7.49], [1.845, 3.712, 12.856], [5.937, 6.875, 9.532], [8.464, 6.409, 11.828], [2.43, 1.911, 5.745], [4.593, 0.925, 12.473], [4.544, 3.214, 10.295], [3.011, 0.573, 9.662], [4.439, 0.126, 7.589], [1.818, 4.413, 11.383], [9.932, 1.533, 7.244], [9.444, 3.739, 11.213], [9.792, 10.347, 10.68], [4.406, 6.859, 11.672], [4.771, 2.489, 8.767], [2.325, 10.333, 10.943], [5.439, 4.536, 10.565], [3.667, 1.329, 8.39], [3.204, 6.541, 9.492], [2.744, 3.464, 5.317], [8.448, 7.494, 6.543], [8.576, 8.529, 16.642], [3.063, 0.438, 12.239], [3.612, 7.319, 6.273], [7.182, 2.15, 13.252], [7.721, 10.218, 5.804], [0.664, 5.128, 5.624], [2.115, 6.365, 8.322], [6.062, 6.389, 8.012], [9.528, 2.427, 12.123], [2.249, 4.91, 5.865], [8.604, 1.15, 8.098], [9.87, 1.815, 5.64], [3.004, 3.727, 10.497], [10.151, 8.914, 9.997], [8.877, 6.749, 10.299], [9.361, 3.34, 5.303], [0.924, 1.578, 5.176], [7.606, 2.42, 7.913], [9.434, 7.773, 7.821], [8.337, 8.736, 5.502], [9.917, 7.494, 9.311], [4.711, 6.505, 7.151], [4.926, 2.115, 11.427], [7.852, 10.403, 7.417], [7.138, 9.963, 14.617], [9.651, 4.77, 6.047], [9.295, 4.494, 7.619], [0.709, 6.543, 9.091], [6.132, 10.405, 5.459], [3.072, 6.178, 5.217], [9.076, 4.983, 12.216], [4.128, 8.732, 5.687], [7.008, 7.414, 7.237], [8.808, 6.131, 5.712], [6.715, 4.896, 8.001], [2.352, 7.602, 7.283], [6.015, 5.286, 17.478], [8.712, 0.802, 5.061], [2.493, 8.684, 10.954], [2.51, 1.845, 7.372], [9.08, 0.817, 9.584], [8.575, 5.846, 16.264], [0.441, 4.056, 10.634], [8.79, 1.69, 24.866], [8.586, 6.915, 20.764], [5.981, 1.58, 19.48], [2.144, 5.226, 20.984], [2.117, 3.611, 19.127], [8.76, 3.44, 22.911], [3.857, 10.087, 16.008], [4.929, 3.446, 19.403], [1.105, 8.676, 24.939], [9.881, 1.679, 21.256], [7.27, 7.063, 19.028], [7.441, 5.083, 20.676], [4.914, 5.178, 23.395], [8.793, 8.682, 24.875], [8.757, 10.429, 22.919], [10.485, 4.41, 14.989], [6.034, 3.431, 23.099], [3.544, 1.682, 24.878], [8.763, 6.94, 22.91], [2.085, 1.616, 20.695], [0.79, 6.934, 23.11], [3.377, 3.488, 20.744], [9.918, 5.208, 21.251], [2.944, 1.589, 17.726], [3.546, 8.673, 24.866], [7.504, 6.931, 24.492], [2.085, 7.054, 19.14], [10.17, 5.186, 23.397], [8.814, 10.29, 11.944], [10.005, 6.971, 19.348], [7.498, 3.435, 24.492], [3.511, 6.911, 22.918], [8.628, 10.464, 20.771], [6.913, 6.926, 16.976], [10.17, 8.681, 23.408], [3.504, 10.435, 22.921], [3.505, 3.422, 22.912], [3.544, 5.169, 24.872], [10.17, 1.683, 23.404], [1.103, 1.684, 24.934], [1.1, 5.184, 24.93], [7.501, 10.433, 24.5], [3.368, 10.342, 20.796], [7.538, 2.968, 18.683], [0.782, 3.433, 23.113], [2.255, 10.429, 24.509], [6.354, 8.679, 24.923], [0.783, 10.431, 23.126], [8.696, 3.375, 20.756], [3.259, 6.934, 20.856], [6.349, 5.182, 24.921], [5.57, 8.427, 17.43], [8.79, 5.19, 24.862], [0.74, 5.223, 19.418], [0.706, 8.648, 19.634], [0.569, 5.348, 17.369], [4.187, 3.47, 15.805], [2.253, 6.925, 24.502], [6.032, 8.76, 19.55], [4.692, 8.727, 21.251], [4.913, 1.683, 23.401], [8.956, 7.526, 12.941], [6.351, 1.688, 24.924], [7.255, 10.411, 19.23], [2.106, 8.653, 21.171], [4.922, 8.677, 23.399], [5.846, 5.278, 19.472], [6.029, 10.432, 23.115], [4.598, 1.639, 21.207], [2.254, 3.429, 24.5], [6.036, 6.928, 23.101], [4.641, 5.186, 21.253], [4.677, 1.27, 14.073], [8.93, 8.21, 14.853], [9.779, 10.313, 14.4], [1.879, 4.115, 14.724], [2.253, 9.984, 19.077], [3.846, 1.647, 16.029], [1.288, 8.647, 17.256], [1.941, 6.034, 11.657], [6.858, 6.354, 11.94], [5.868, 1.687, 17.242], [4.749, 10.393, 19.297], [3.922, 8.299, 13.954], [7.193, 3.02, 16.756], [9.917, 8.671, 21.281], [5.418, 9.156, 14.362], [7.371, 1.772, 20.942], [0.212, 1.719, 17.413], [7.441, 8.641, 21.026], [6.766, 7.485, 14.964], [3.151, 8.4, 17.437], [8.354, 1.876, 15.828], [0.078, 7.015, 15.249], [10.098, 3.52, 19.35], [8.608, 1.154, 13.657], [4.685, 6.986, 19.407], [0.981, 1.703, 19.011], [5.536, 10.106, 12.425], [1.851, 2.312, 15.112], [10.117, 10.366, 19.368], [3.517, 6.969, 16.373]]}, "structure_after_r2SCAN": {"cell_angstrom": [10.5, 10.5, 30.0], "elements": "Si Si Si O Si O Si O O O O Si Si Si Si O O Si O Si Si O O Si O Si O O Si O O Si O Si O Si Si O Si Si Si O O O O O O O O Si O O O O Si O O O O O O O O O O O O O O O O O O Hf Hf O O O O O O O O O Hf O O O O O O O O Hf O O O Hf O Hf O O Hf O Hf Hf Hf O O O Hf O O Hf Hf O O Hf O O Hf Hf O O O Hf Hf O O Hf Hf O Hf O O O O Hf Hf O O Hf O O O U O Te O U O O O O O O Te O U O O O O U O O O U O U O O O O", "tags": "101111000111011101011101101001101000010001110000010101001001000001010111211112112111222122212111221211221122222222112222112121111211212112121221111111111111111111111111111111", "positions_angstrom": [[2.981, 7.089, 10.981], [4.583, 10.281, 5.986], [5.664, 6.093, 10.924], [0.827, 0.291, 11.046], [10.32, 5.634, 15.948], [8.392, 3.807, 9.949], [7.96, 3.932, 8.372], [3.571, 0.845, 5.228], [2.392, 4.998, 7.49], [1.863, 3.642, 12.791], [5.934, 6.866, 9.536], [8.499, 6.384, 11.782], [2.43, 1.911, 5.745], [4.68, 0.839, 12.373], [4.586, 3.201, 10.284], [3.016, 0.55, 9.649], [4.439, 0.126, 7.589], [1.847, 4.379, 11.335], [9.932, 1.533, 7.244], [9.485, 3.744, 11.164], [9.807, 10.342, 10.678], [4.419, 6.804, 11.672], [4.771, 2.489, 8.767], [2.35, 10.293, 10.927], [5.487, 4.51, 10.581], [3.667, 1.329, 8.39], [3.214, 6.511, 9.486], [2.744, 3.464, 5.317], [8.448, 7.494, 6.543], [8.753, 8.514, 16.503], [3.135, 0.382, 12.206], [3.612, 7.319, 6.273], [7.364, 2.201, 13.429], [7.721, 10.218, 5.804], [0.664, 5.128, 5.624], [2.115, 6.365, 8.322], [6.062, 6.389, 8.012], [9.598, 2.42, 12.063], [2.249, 4.91, 5.865], [8.604, 1.15, 8.098], [9.87, 1.815, 5.64], [3.048, 3.704, 10.478], [10.117, 8.889, 10.03], [8.863, 6.688, 10.238], [9.361, 3.34, 5.303], [0.924, 1.578, 5.176], [7.606, 2.42, 7.913], [9.434, 7.773, 7.821], [8.337, 8.736, 5.502], [9.911, 7.485, 9.305], [4.711, 6.505, 7.151], [4.995, 2.076, 11.388], [7.852, 10.403, 7.417], [7.368, 9.992, 14.488], [9.651, 4.77, 6.047], [9.295, 4.494, 7.619], [0.72, 6.559, 9.102], [6.132, 10.405, 5.459], [3.072, 6.178, 5.217], [9.128, 4.969, 12.19], [4.128, 8.732, 5.687], [7.008, 7.414, 7.237], [8.808, 6.131, 5.712], [6.715, 4.896, 8.001], [2.352, 7.602, 7.283], [6.13, 5.237, 17.296], [8.712, 0.802, 5.061], [2.509, 8.645, 10.952], [2.51, 1.845, 7.372], [9.088, 0.803, 9.583], [8.721, 5.817, 16.132], [0.475, 4.048, 10.566], [8.996, 1.643, 24.684], [8.771, 6.863, 20.589], [6.16, 1.536, 19.317], [2.339, 5.174, 20.824], [2.284, 3.567, 18.964], [8.966, 3.394, 22.73], [4.021, 10.055, 15.916], [5.092, 3.395, 19.233], [1.311, 8.629, 24.758], [10.098, 1.639, 21.048], [7.45, 6.995, 18.839], [7.632, 5.036, 20.503], [5.12, 5.131, 23.214], [8.999, 8.636, 24.694], [8.963, 10.382, 22.738], [10.624, 4.405, 14.852], [6.24, 3.385, 22.918], [3.75, 1.636, 24.696], [8.969, 6.893, 22.729], [2.319, 1.559, 20.533], [0.996, 6.888, 22.929], [3.554, 3.432, 20.577], [10.119, 5.156, 21.054], [3.098, 1.556, 17.617], [3.751, 8.626, 24.684], [7.71, 6.884, 24.31], [2.26, 6.989, 18.985], [10.376, 5.14, 23.216], [8.858, 10.331, 11.977], [10.179, 6.926, 19.17], [7.704, 3.389, 24.31], [3.717, 6.865, 22.736], [8.827, 10.422, 20.59], [7.047, 6.86, 16.815], [10.376, 8.634, 23.227], [3.71, 10.388, 22.74], [3.711, 3.376, 22.73], [3.749, 5.122, 24.69], [10.376, 1.637, 23.222], [1.309, 1.637, 24.753], [1.306, 5.137, 24.748], [7.707, 10.386, 24.318], [3.568, 10.295, 20.63], [7.676, 2.995, 18.48], [0.988, 3.387, 22.932], [2.461, 10.383, 24.328], [6.56, 8.632, 24.742], [0.989, 10.384, 22.944], [8.89, 3.341, 20.587], [3.458, 6.886, 20.688], [6.555, 5.136, 24.74], [5.773, 8.411, 17.223], [8.996, 5.144, 24.681], [0.93, 5.181, 19.261], [0.882, 8.586, 19.464], [0.737, 5.318, 17.204], [4.411, 3.418, 15.551], [2.459, 6.879, 24.321], [6.232, 8.721, 19.374], [4.898, 8.676, 21.065], [5.119, 1.636, 23.22], [9.07, 7.533, 12.818], [6.557, 1.642, 24.743], [7.452, 10.376, 19.062], [2.3, 8.611, 20.998], [5.127, 8.63, 23.218], [6.023, 5.223, 19.31], [6.235, 10.386, 22.934], [4.82, 1.586, 21.03], [2.46, 3.383, 24.319], [6.242, 6.881, 22.92], [4.841, 5.15, 21.066], [4.845, 1.128, 13.978], [9.084, 8.254, 14.711], [9.998, 10.259, 14.345], [2.003, 4.124, 14.616], [2.474, 9.883, 18.885], [3.987, 1.647, 15.915], [1.446, 8.559, 17.105], [1.964, 5.991, 11.653], [6.899, 6.332, 11.929], [6.019, 1.664, 17.053], [4.945, 10.347, 19.12], [4.145, 8.296, 13.91], [7.336, 2.998, 16.584], [10.107, 8.628, 21.096], [5.603, 9.202, 14.314], [7.578, 1.743, 20.747], [0.403, 1.642, 17.254], [7.637, 8.589, 20.835], [6.964, 7.506, 14.795], [3.311, 8.39, 17.329], [8.583, 1.818, 15.842], [0.194, 7.015, 15.108], [10.27, 3.462, 19.143], [8.828, 1.195, 13.671], [4.87, 6.954, 19.212], [1.141, 1.671, 18.861], [5.629, 10.02, 12.312], [2.001, 2.345, 15.084], [10.323, 10.319, 19.183], [3.633, 6.97, 16.256]]}, "run_times": ["melt and quench of 2 cells with the learned potential PET-MAD, 64 runs (174 atoms): 2,227 to 6,177 s each on 4 vCPUs (AMD EPYC, Intel Xeon).", "r²SCAN relaxation, 127 runs (174 atoms): 573 to 6,241 s each on 16 vCPUs (AMD EPYC, Intel Xeon).", "HSE06 single point, 4 runs (174 atoms): 844 to 1,177 s each on 16 vCPUs (AMD EPYC)."]}